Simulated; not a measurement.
{"formula": "NdAgPb", "space_group": "P6_3mc", "property": "optical response and colour of a metal", "method": {"name": "r²SCAN", "program": "our DFT code", "known_error": "In our tests on 21 metals, its reflectance near 633 nm missed the measured one by 4 percentage points in the median, but by 19 to 28 in copper, TiN and AuAl₂, and in an earlier test by 38 in VN."}, "notes": ["The spectrum is that of independent particles, without local fields or spin–orbit coupling. The free electrons' damping isn't calculated, but taken as 0.1 eV. The transitions between bands are smeared by 0.1 eV, and their lifetimes, which would smooth peaks and dips, are left out.", "A reflectance is a flat surface's at normal incidence, and the colour is that of its mirror reflection in daylight. They and ε are means over polarisations. The film is free-standing and has that mean ε, and the sunlight is AM1.5G. The sphere is far smaller than the wavelength, and a value for a range is a mean over photon energy. The dip is the lowest clear local minimum from 390 to 750 nm, and its place is only rough.", "r²SCAN puts the filled d bands of Ag too high, so any transitions from them begin too low, in a true metal by some tenths of an eV. The 4f electrons of Nd are held in the core, so every transition from or to them is missing.", "The lowest plasmon is taken as the first energy at which ε₁ rises through zero with an ε₂ under 2, or under 5 if that zero is sharp. The strongest peak of energy loss can lie far higher. Over 8 eV ε₁ often grazes zero, so the plasmon can be many eV wide, and another zero could have counted. Its energy hasn't been tested against measurement.", "The remaining notes are on the crystal's structure and ground state.", "Nd is calculated as trivalent, with its 4f electrons held in the core, so their moment and levels are left out. Its PAW file is pslibrary's, regenerated with an added f projector that was set by agreement with VASP.", "The ground state's values with spin–orbit coupling are our DFT code's without it, plus the changes that VASP finds in r²SCAN, since our DFT code can't add it with our PAW files that hold 4f electrons in the core."], "structure": {"cell": {"a": 4.853, "c": 7.733}, "sites": [["Nd", "2a", 0, 0, 0], ["Ag", "2b", "1/3", "2/3", 0.1899], ["Pb", "2b", "1/3", "2/3", 0.7815]], "relaxed_in": "r²SCAN", "starting_structure": "a calculated one from the Materials Project"}, "values": {"unscreened_plasma_energy_of_free_electrons_eV": 1.63, "least_unscreened_plasma_energy_over_polarisations_eV": 1.15, "polarisation_of_plasmon_and_onset": "across c", "lowest_plasmon_eV": 10.94, "interband_onset_eV": null, "reflectance_percent": {"450 nm": 47, "550 nm": 54, "633 nm": 56, "650 nm": 57}, "permittivity_at_633_nm": {"ε1": 3.3, "ε2": 28}, "dip_in_reflectance": {"wavelength_nm": 450, "reflectance_percent": 47}, "interband_ε2": {"0.5 eV": 4.0, "0.75 eV": 15, "1 eV": 23, "1.25 eV": 19, "1.5 eV": 21, "2 eV": 27, "3 eV": 17, "5 eV": 7.0}, "colour_CIELAB": {"L*": 78, "a*": 0, "b*": 6, "C*": 6}, "sunlight_absorbed_by_an_opaque_piece_percent": 47, "daylight_through_a_10_nm_film_percent": 21, "width_of_hyperbolic_range_eV": 0.0, "absorption_of_a_small_sphere_in_water_um2_per_um3": {"400 to 700 nm": 12, "700 to 1350 nm": 2.9}, "mean_interband_ε2_from_800_to_2500_nm": 18}, "ground_state": {"method": "r²SCAN", "program": "our DFT code", "energy_above_hull_meV_per_atom": 0, "magnetic_order_without_4f_moments": "none"}, "notes_on_the_results": {"notes": ["The free electrons' plasma energy is 1.63 eV (1.8 across c and 1.1 along c). The plasmon is given for light polarised across c, where the crystal conducts best. That polarisation's ε₁ first rises through zero at 0.33 eV, but with an ε₂ of 13 that is too damped to count as a plasmon. The lowest zero that is sharp, or has little loss, is the plasmon at 10.94 eV. By axis, the lowest plasmons are: none under 8 eV (a zero at 0.33 eV is too damped) across c and 6.63 eV (a zero at 0.19 eV is too damped) along c.", "Up to 8 eV, the mean ε₂ of the transitions between bands has local peaks of 24 at 1.0 eV and 36 at 1.8 eV. For light polarised across c, the ε₂ of the transitions between bands is already over 1 at 0.3 eV, the lowest energy that is looked at, so no onset is given. A clear window, in which it stays under 1 just above the plasmon, is looked for only where the plasmon lies under 5 eV.", "At 633 nm, by axis, ε is 3.5 + 21i across c and 2.9 + 42i along c. Depending on the polarisation, it reflects 52% across c and 64% along c, a contrast of 12 points.", "The absorption of a small sphere of it in water has no strong, clear peak between 0.5 and 5 eV, but rises to 70 μm² per μm³ by 5 eV. The sphere's plasmon needs ε₁ near −3.5 and a small ε₂.", "From 2.00 eV to 2.73 eV, ε₁ is negative for one polarisation and positive for another, and that is the widest of several such stretches. But to count as hyperbolic it has to be larger in size than ε₂ in both, and no such range is 0.05 eV wide. Within that stretch it comes nearest at 2.16 eV, where ε is 5.0 + 19i across c and −8.3 + 31i along c."]}, "run_times": {"this_property": ["Our DFT code, r²SCAN single point with independent-particle optics (6 atoms, 486 k-points, 54 empty bands): 19 min on 4 vCPUs (AMD EPYC)."]}}